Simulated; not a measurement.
{"formula": "In2Sn2S5", "space_group": "C2/m", "property": "refractive index and optical absorption", "method": {"name": "r²SCAN+rVV10 by independent particles, moved to HSE06's gap, without excitons, local fields, phonons or spin–orbit coupling", "program": "dft", "known_error": "In our tests on 54 crystals with direct gaps over 1.2 eV, it missed the refractive index measured below the gap by 3% on average, while Abbe numbers were about a quarter too high, and absorption near the edge was often only half the measured."}, "notes": ["Coordinates of k are in the reciprocal axes of the conventional cell."], "caution": "The crystal's structure or ground state is in some doubt; see the notes after the results.", "structure": {"cell": {"a": 13.94, "b": 3.985, "c": 10.263, "beta": 118.98}, "sites": [["In", "4i", 0.2236, 0, 0.6184], ["Sn", "4i", 0.4136, 0, 0.0979], ["S", "2a", 0, 0, 0], ["S", "4i", 0.2239, 0, 0.8496], ["S", "4i", 0.3749, 0, 0.5474]], "relaxed_in": "r²SCAN+rVV10", "starting_structure": "a calculated one from the Alexandria database"}, "values": {"refractive_index_at_long_wavelengths": 2.87, "electronic_permittivity": 8.22, "refractive_index_at_589_nm": 3.38, "refractive_index_at_589_nm_by_polarisation": {"at 59° from a": 2.75, "at 30° from c": 3.61, "along b": 3.69}, "birefringence_at_long_wavelengths": 0.382, "birefringence_at_589_nm": 0.942, "abbe_number": null, "onset_of_direct_absorption_at_1_per_μm_eV": 1.02, "onset_above_band_gap_eV": 0.17, "onset_of_direct_absorption_at_10_per_μm_eV": 2.18, "direct_absorption_at_589_nm_per_μm": 8.4, "efficiency_of_an_ideal_solar_cell_0.5_μm_thick_by_direct_absorption_percent": 22.4}, "ground_state": {"method": "r²SCAN+rVV10", "program": "dft", "energy_above_hull_meV_per_atom": 149, "magnetic_order": "none"}, "notes_on_the_results": {"notes": ["Every transition is moved up by 0.39 eV, which makes the least direct gap 0.95 eV, as in HSE06. The band gap in HSE06 is 0.85 eV, and without phonons nothing is absorbed between the two.", "The transition across r²SCAN+rVV10's least direct gap, at a point near k = (0.21, 0, 0.16), is weak: its Kane energy 2|p|²/m is 0.17 eV, as a mean over polarisations. The first transition at that point whose mean Kane energy is 1 eV or more lies 2.53 eV higher.", "Some polarisation reaches 1 per μm at 0.96 eV, and at 1.58 eV all of them do, a spread of 0.62 eV. The first polarisation lies at 14° from a and the last at 25° from c, 22° apart.", "Up to 8 eV, the mean ε₂, smoothed by 0.1 eV, has peaks of 0.83 at 1.2 eV and 10 at 4.3 eV.", "Light of 589 nm lies above the direct gap, so the index there is the real part of a complex one, which we haven't tested and which can change fast with the wavelength. The mean index doesn't rise from 656 nm to 486, where it is 3.28 and 3.25, so it has no Abbe number.", "Sunlight (AM1.5G) offers 52.3 mA/cm² above the band gap of 0.85 eV, of which a film 500 nm thick on a mirror, with no reflection at its front, absorbs 43.6 by direct transitions. With only the radiative loss of a perfect absorber with that gap, a film's efficiency would be 22.4%.", "The onsets share the error of HSE06's gap. In our tests on 27 semiconductors to which it gave under 1 eV, HSE06 missed the measured gap by 0.2 eV on average.", "The remaining notes are on the crystal's structure and ground state.", "In r²SCAN+rVV10, a gap as narrow as this crystal's is often half the real one, or less."]}, "run_times": {"this_property": ["HSE06 single point with band energies (9 atoms, 81 k-points, bands at 5 k-points): 25 s on 16 vCPUs (AMD EPYC).", "r²SCAN+rVV10 single point with independent-particle optics (9 atoms, 144 k-points, 87 bands, k·p interpolation between the k-points): 54 s on 4 vCPUs (AMD EPYC).", "r²SCAN+rVV10 single point with independent-particle optics (9 atoms, 144 k-points, 1 k-point for the optics, 15 empty bands): 30 s on 4 vCPUs (AMD EPYC).", "Together these used 12 vCPU-minutes."]}}